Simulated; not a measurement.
{"formula": "TeSe2", "space_group": "C2/m", "property": "electronic permittivity and Born charges", "method": {"name": "HSE06 perturbation theory, with the ions held, on the structure from r²SCAN+rVV10", "program": "dft", "known_error": "In our tests of HSE06 on 19 crystals without moments, the electronic permittivity was typically 2% from the measured one, and at worst 35% too low."}, "notes": ["The indices and the reflectance, at normal incidence, hold well below the gap and above the vibrations, and the polarisability is by Clausius and Mossotti's relation. A single permittivity is a mean over directions, and the single index and the reflectance follow from the mean electronic permittivity. The principal indices are listed lowest first, and the birefringence is their spread.", "Tensors have x along a and y in the plane of a and b, and a Born tensor is that of the atom at its site's listed position, with a row for each direction of the field.", "The values leave out spin–orbit coupling.", "The remaining notes are on the crystal's structure and ground state.", "Without spin–orbit coupling, a narrow gap in r²SCAN+rVV10 of a compound of Sb, Te, Hg or Tl can be too wide as well as too narrow."], "caution": "Some of these results are doubtful; see the notes after them.", "values": {"electronic_permittivity": 11.5, "refractive_index": 3.39, "principal_refractive_indices": [2.298, 3.545, 4.066], "birefringence": 1.767, "reflectance_below_the_gap": 0.296, "electronic_polarisability_Å3_per_formula_unit": 17.9, "electronic_permittivity_tensor": [[5.49, 0, -1.2], [0, 16.5, 0], [-1.2, 0, 12.4]], "born_charges_e": [{"site": "Te", "mean": 3.75, "tensor": [[-0.47, 0, -0.28], [0, 8.0, 0], [1.4, 0, 3.72]]}, {"site": "Se", "mean": -1.88, "tensor": [[0.23, 0, 0.14], [0, -4.0, 0], [-0.7, 0, -1.86]]}]}, "structure": {"cell": {"a": 10.18, "b": 3.925, "c": 5.105, "beta": 109.18}, "sites": [["Te", "2a", 0, 0, 0], ["Se", "4i", 0.4044, 0, 0.5841]], "relaxed_in": "r²SCAN+rVV10", "starting_structure": "a calculated one from the Alexandria database"}, "ground_state": {"method": "r²SCAN+rVV10", "program": "dft", "energy_above_hull_meV_per_atom": 58, "magnetic_order": "none"}, "notes_on_the_results": {"notes": ["Light that passes straight through the layers has indices of 3.480 and 4.066, which differ by 0.586.", "Where the gap without exact exchange is narrow or closed, as it is here, HSE06's electronic permittivity can be far off.", "The structure's stability wasn't tested in HSE06. In r²SCAN+rVV10 a vibration at Γ is imaginary, at 41i cm⁻¹.", "The remaining notes are on the crystal's structure and ground state.", "The crystal lies 58 meV per atom above another structure of this formula, one from the Materials Project in space group C2, whose strongest bonds, judged by their lengths, form chains."]}, "run_times": {"this_property": ["HSE06 single point (3 atoms, 100 k-points): 9 s on 16 vCPUs (Intel Xeon).", "HSE06 DFPT permittivity and Born charges with their ground state (3 atoms, 100 k-points, further k-points of its own for the field's response): 2.0 min on 16 vCPUs (Intel Xeon).", "Together these used 34 vCPU-minutes."]}}